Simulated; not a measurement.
{"material": "amorphous Ga₀.₅Si₀.₅O₁.₅N₀.₁₇ on 4H-SiC", "family": "amorphous insulators on GaN and silicon carbide", "design": {"channel": "4H-SiC", "host": "Si", "guest": "Ga", "share": 0.5, "nitrogen": 0.1}, "what": "one periodic stack of amorphous Ga₀.₅Si₀.₅O₁.₅N₀.₁₇ and 4H-SiC(0001), with two interfaces", "formula": "Ga21C120H24N7O75Si141", "method": "Quenched from the melt with the learned potential PET-MAD, and partly relaxed in r²SCAN with the channel's inner planes held. The barriers use this stack's line-up, HSE06 edges for the channel, and dielectric-dependent PBE0 edges for the vibrating glass. The channel is two mirrored halves, whose backs are capped with hydrogen and face each other across a gap.", "check_against_measurements": {"summary": "Barriers for holes were compared with 18 photoemission values from three groups, mostly of simple oxides on GaN. A change of insulator within one group's values was 0.63 eV off, against 1.03 eV for predicting no change, but among the metal oxides alone it was hardly better than predicting no change. Barriers for electrons failed the same check (1.6 eV off, no better than no change), and oxynitrides, the interface's own dipole and the other properties are unchecked.", "properties": {"barrier for holes": {"bar": "missed, with an error in a change of 0.63 eV, where 0.5 was allowed and predicting no change gives 1.03", "least_change_taken_as_resolved": "0.65 eV"}}, "failed": {"barrier for electrons": "an error in a change of 1.63 eV, against a bar of 0.50 and 1.60 for predicting no change"}}, "known_limit": "Against 12 measured cases on GaN and SiC, ten of this method's conduction edges were within about 0.8 eV, as often high as low. MgO's was about 3 eV too low, and that of an oxide of Al and Ti 1.5 eV too high. So a change in the barrier for electrons between insulators was no better than predicting none.", "caveats": ["By our own rule, a cell is partly crystallised if its cations' strongest Bragg peak is over half a perfect crystal's. Glassy ones have 0.15 to 0.4 of it, and some lie between.", "The hybrid's gaps of these glasses can miss those of real films by about 2 eV either way. Silica's is 9.9 eV against a measured 8.9 (Afanas'ev and Stesmans, 2000), and MgO's barriers on GaN are 2.3 eV for holes and 0.1 for electrons, against a measured 1.2 and 2.8 (Supardan and colleagues, 2019)."], "against_photoemission": "This very pair wasn't compared. In the check's SiO₂ on 4H-SiC, the insulator's conduction edge over the channel's valence edge is 0.13 eV above one group's measured value, and the barrier for holes is 0.88 eV above one group's measured value. Nitrogen moves the valence edge, and this design may miss by another amount.", "quench_ps": 13.8, "partly_crystallised": false, "strongest_bragg_peak_of_the_cations": 0.208, "barriers_ev": {"electrons": 0.449, "holes": 2.772}, "r2scan_gap_at_one_k_point_ev": 2.229, "largest_force_left_ev_angstrom": 0.189, "structure_from_learned_potential": {"lattice_angstrom": [[9.228, 5.328, 0.0], [-9.228, 5.328, 0.0], [0.0, 0.0, 47.304]], "sites_fractional": [["Si", 0.0067, 0.505, 0.5801], ["Si", 0.1652, 0.834, 0.5788], ["Si", 0.9976, 0.0031, 0.5795], ["Si", 0.1676, 0.3394, 0.5797], ["Si", 0.3361, 0.6715, 0.5775], ["Si", 0.3273, 0.164, 0.5778], ["Si", 0.4985, 0.4975, 0.579], ["Si", 0.6662, 0.8371, 0.5789], ["Si", 0.4971, 0.0047, 0.5802], ["Si", 0.6667, 0.3383, 0.5793], ["Si", 0.834, 0.6745, 0.5803], ["Si", 0.8325, 0.1744, 0.5808], ["C", 0.1675, 0.669, 0.5652], ["C", 0.3312, 0.9996, 0.5648], ["C", 0.1627, 0.1706, 0.5663], ["C", 0.3353, 0.5022, 0.5656], ["C", 0.5018, 0.8391, 0.5664], ["C", 0.4987, 0.3328, 0.5655], ["C", 0.6652, 0.6676, 0.5663], ["C", 0.8322, 0.0057, 0.5664], ["C", 0.6659, 0.1709, 0.5668], ["C", 0.8374, 0.5064, 0.568], ["C", 0.9991, 0.8369, 0.566], ["C", 0.0002, 0.3368, 0.5663], ["Si", 0.1664, 0.6669, 0.5258], ["Si", 0.3331, 0.9997, 0.5258], ["Si", 0.1653, 0.1673, 0.5262], ["Si", 0.3336, 0.4999, 0.5259], ["Si", 0.5004, 0.8346, 0.5262], ["Si", 0.4998, 0.3329, 0.5259], ["Si", 0.6664, 0.6667, 0.5263], ["Si", 0.8333, 0.0015, 0.5264], ["Si", 0.6663, 0.1673, 0.5266], ["Si", 0.8346, 0.5016, 0.5268], ["Si", 0.9997, 0.8339, 0.5262], ["Si", 0.9999, 0.3337, 0.5264], ["C", 0.1667, 0.5, 0.5129], ["C", 0.3333, 0.8333, 0.5129], ["C", 0.1667, 1.0, 0.5129], ["C", 0.3333, 0.3333, 0.5129], ["C", 0.5, 0.6667, 0.5129], ["C", 0.5, 0.1667, 0.5129], ["C", 0.6667, 0.5, 0.5129], ["C", 0.8333, 0.8333, 0.5129], ["C", 0.6667, 1.0, 0.5129], ["C", 0.8333, 0.3333, 0.5129], ["C", 0.0, 0.6667, 0.5129], ["C", 0.0, 0.1667, 0.5129], ["Si", 0.1667, 0.5, 0.4729], ["Si", 0.3333, 0.8333, 0.4729], ["Si", 0.1667, 1.0, 0.4729], ["Si", 0.3333, 0.3333, 0.4729], ["Si", 0.5, 0.6667, 0.4729], ["Si", 0.5, 0.1667, 0.4729], ["Si", 0.6667, 0.5, 0.4729], ["Si", 0.8333, 0.8333, 0.4729], ["Si", 0.6667, 1.0, 0.4729], ["Si", 0.8333, 0.3333, 0.4729], ["Si", 0.0, 0.6667, 0.4729], ["Si", 0.0, 0.1667, 0.4729], ["C", 0.1667, 0.6667, 0.4595], ["C", 0.3333, 0.0, 0.4595], ["C", 0.1667, 0.1667, 0.4595], ["C", 0.3333, 0.5, 0.4595], ["C", 0.5, 0.8333, 0.4595], ["C", 0.5, 0.3333, 0.4595], ["C", 0.6667, 0.6667, 0.4595], ["C", 0.8333, 0.0, 0.4595], ["C", 0.6667, 0.1667, 0.4595], ["C", 0.8333, 0.5, 0.4595], ["C", 0.0, 0.8333, 0.4595], ["C", 0.0, 0.3333, 0.4595], ["Si", 0.1667, 0.6667, 0.4196], ["Si", 0.3333, 0.0, 0.4196], ["Si", 0.1667, 0.1667, 0.4196], ["Si", 0.3333, 0.5, 0.4196], ["Si", 0.5, 0.8333, 0.4196], ["Si", 0.5, 0.3333, 0.4196], ["Si", 0.6667, 0.6667, 0.4196], ["Si", 0.8333, 0.0, 0.4196], ["Si", 0.6667, 0.1667, 0.4196], ["Si", 0.8333, 0.5, 0.4196], ["Si", 0.0, 0.8333, 0.4196], ["Si", 0.0, 0.3333, 0.4196], ["C", 1.0, 0.5, 0.4064], ["C", 0.1667, 0.8333, 0.4064], ["C", 0.0, 0.0, 0.4064], ["C", 0.1667, 0.3333, 0.4064], ["C", 0.3333, 0.6667, 0.4064], ["C", 0.3333, 0.1667, 0.4064], ["C", 0.5, 0.5, 0.4064], ["C", 0.6667, 0.8333, 0.4064], ["C", 0.5, 1.0, 0.4064], ["C", 0.6667, 0.3333, 0.4064], ["C", 0.8333, 0.6667, 0.4064], ["C", 0.8333, 0.1667, 0.4064], ["Si", 1.0, 0.5, 0.3664], ["Si", 0.1667, 0.8333, 0.3664], ["Si", 0.0, 0.0, 0.3664], ["Si", 0.1667, 0.3333, 0.3664], ["Si", 0.3333, 0.6667, 0.3664], ["Si", 0.3333, 0.1667, 0.3664], ["Si", 0.5, 0.5, 0.3664], ["Si", 0.6667, 0.8333, 0.3664], ["Si", 0.5, 1.0, 0.3664], ["Si", 0.6667, 0.3333, 0.3664], ["Si", 0.8333, 0.6667, 0.3664], ["Si", 0.8333, 0.1667, 0.3664], ["C", 0.1667, 0.6667, 0.3531], ["C", 0.3333, 0.0, 0.3531], ["C", 0.1667, 0.1667, 0.3531], ["C", 0.3333, 0.5, 0.3531], ["C", 0.5, 0.8333, 0.3531], ["C", 0.5, 0.3333, 0.3531], ["C", 0.6667, 0.6667, 0.3531], ["C", 0.8333, 0.0, 0.3531], ["C", 0.6667, 0.1667, 0.3531], ["C", 0.8333, 0.5, 0.3531], ["C", 0.0, 0.8333, 0.3531], ["C", 0.0, 0.3333, 0.3531], ["H", 0.1667, 0.6667, 0.3305], ["H", 0.3333, 0.0, 0.3305], ["H", 0.1667, 0.1667, 0.3305], ["H", 0.3333, 0.5, 0.3305], ["H", 0.5, 0.8333, 0.3305], ["H", 0.5, 0.3333, 0.3305], ["H", 0.6667, 0.6667, 0.3305], ["H", 0.8333, 0.0, 0.3305], ["H", 0.6667, 0.1667, 0.3305], ["H", 0.8333, 0.5, 0.3305], ["H", 0.0, 0.8333, 0.3305], ["H", 0.0, 0.3333, 0.3305], ["Si", 0.0065, 0.5071, 0.0002], ["Si", 0.1662, 0.8345, 0.0015], ["Si", 0.0007, 0.002, 0.9987], ["Si", 0.1692, 0.3374, 0.9989], ["Si", 0.3333, 0.6713, 0.9995], ["Si", 0.3364, 0.1699, 0.9998], ["Si", 0.5029, 0.5058, 0.0011], ["Si", 0.6715, 0.839, 0.0001], ["Si", 0.5015, 0.0048, 0.9993], ["Si", 0.6678, 0.3357, 0.0001], ["Si", 0.8333, 0.6692, 0.0012], ["Si", 0.8369, 0.1691, 0.9994], ["C", 0.1689, 0.6697, 0.0148], ["C", 0.3346, 0.0026, 0.0134], ["C", 0.169, 0.1695, 0.0121], ["C", 0.3342, 0.5039, 0.0127], ["C", 0.5016, 0.8376, 0.012], ["C", 0.5018, 0.337, 0.0135], ["C", 0.6682, 0.6711, 0.0148], ["C", 0.8364, 0.0048, 0.0134], ["C", 0.6698, 0.1691, 0.0129], ["C", 0.8359, 0.5018, 0.0126], ["C", 0.0004, 0.8362, 0.0134], ["C", 0.0016, 0.3367, 0.0125], ["Si", 0.1671, 0.6669, 0.0538], ["Si", 0.3336, 0.0004, 0.0532], ["Si", 0.167, 0.1671, 0.0526], ["Si", 0.3333, 0.5007, 0.0529], ["Si", 0.5001, 0.8342, 0.0527], ["Si", 0.5002, 0.3339, 0.0533], ["Si", 0.6669, 0.6677, 0.0538], ["Si", 0.8339, 0.0008, 0.0531], ["Si", 0.6673, 0.1668, 0.053], ["Si", 0.8337, 0.5, 0.0531], ["Si", 0.9998, 0.8341, 0.0532], ["Si", 0.0001, 0.3337, 0.0529], ["C", 0.1667, 0.5, 0.0664], ["C", 0.3333, 0.8333, 0.0664], ["C", 0.1667, 1.0, 0.0664], ["C", 0.3333, 0.3333, 0.0664], ["C", 0.5, 0.6667, 0.0664], ["C", 0.5, 0.1667, 0.0664], ["C", 0.6667, 0.5, 0.0664], ["C", 0.8333, 0.8333, 0.0664], ["C", 0.6667, 1.0, 0.0664], ["C", 0.8333, 0.3333, 0.0664], ["C", 0.0, 0.6667, 0.0664], ["C", 0.0, 0.1667, 0.0664], ["Si", 0.1667, 0.5, 0.1065], ["Si", 0.3333, 0.8333, 0.1065], ["Si", 0.1667, 1.0, 0.1065], ["Si", 0.3333, 0.3333, 0.1065], ["Si", 0.5, 0.6667, 0.1065], ["Si", 0.5, 0.1667, 0.1065], ["Si", 0.6667, 0.5, 0.1065], ["Si", 0.8333, 0.8333, 0.1065], ["Si", 0.6667, 1.0, 0.1065], ["Si", 0.8333, 0.3333, 0.1065], ["Si", 0.0, 0.6667, 0.1065], ["Si", 0.0, 0.1667, 0.1065], ["C", 0.1667, 0.6667, 0.1198], ["C", 0.3333, 0.0, 0.1198], ["C", 0.1667, 0.1667, 0.1198], ["C", 0.3333, 0.5, 0.1198], ["C", 0.5, 0.8333, 0.1198], ["C", 0.5, 0.3333, 0.1198], ["C", 0.6667, 0.6667, 0.1198], ["C", 0.8333, 0.0, 0.1198], ["C", 0.6667, 0.1667, 0.1198], ["C", 0.8333, 0.5, 0.1198], ["C", 0.0, 0.8333, 0.1198], ["C", 0.0, 0.3333, 0.1198], ["Si", 0.1667, 0.6667, 0.1597], ["Si", 0.3333, 0.0, 0.1597], ["Si", 0.1667, 0.1667, 0.1597], ["Si", 0.3333, 0.5, 0.1597], ["Si", 0.5, 0.8333, 0.1597], ["Si", 0.5, 0.3333, 0.1597], ["Si", 0.6667, 0.6667, 0.1597], ["Si", 0.8333, 0.0, 0.1597], ["Si", 0.6667, 0.1667, 0.1597], ["Si", 0.8333, 0.5, 0.1597], ["Si", 0.0, 0.8333, 0.1597], ["Si", 0.0, 0.3333, 0.1597], ["C", 1.0, 0.5, 0.1729], ["C", 0.1667, 0.8333, 0.1729], ["C", 0.0, 0.0, 0.1729], ["C", 0.1667, 0.3333, 0.1729], ["C", 0.3333, 0.6667, 0.1729], ["C", 0.3333, 0.1667, 0.1729], ["C", 0.5, 0.5, 0.1729], ["C", 0.6667, 0.8333, 0.1729], ["C", 0.5, 1.0, 0.1729], ["C", 0.6667, 0.3333, 0.1729], ["C", 0.8333, 0.6667, 0.1729], ["C", 0.8333, 0.1667, 0.1729], ["Si", 1.0, 0.5, 0.2129], ["Si", 0.1667, 0.8333, 0.2129], ["Si", 0.0, 0.0, 0.2129], ["Si", 0.1667, 0.3333, 0.2129], ["Si", 0.3333, 0.6667, 0.2129], ["Si", 0.3333, 0.1667, 0.2129], ["Si", 0.5, 0.5, 0.2129], ["Si", 0.6667, 0.8333, 0.2129], ["Si", 0.5, 1.0, 0.2129], ["Si", 0.6667, 0.3333, 0.2129], ["Si", 0.8333, 0.6667, 0.2129], ["Si", 0.8333, 0.1667, 0.2129], ["C", 0.1667, 0.6667, 0.2262], ["C", 0.3333, 0.0, 0.2262], ["C", 0.1667, 0.1667, 0.2262], ["C", 0.3333, 0.5, 0.2262], ["C", 0.5, 0.8333, 0.2262], ["C", 0.5, 0.3333, 0.2262], ["C", 0.6667, 0.6667, 0.2262], ["C", 0.8333, 0.0, 0.2262], ["C", 0.6667, 0.1667, 0.2262], ["C", 0.8333, 0.5, 0.2262], ["C", 0.0, 0.8333, 0.2262], ["C", 0.0, 0.3333, 0.2262], ["H", 0.1667, 0.6667, 0.2489], ["H", 0.3333, 0.0, 0.2489], ["H", 0.1667, 0.1667, 0.2489], ["H", 0.3333, 0.5, 0.2489], ["H", 0.5, 0.8333, 0.2489], ["H", 0.5, 0.3333, 0.2489], ["H", 0.6667, 0.6667, 0.2489], ["H", 0.8333, 0.0, 0.2489], ["H", 0.6667, 0.1667, 0.2489], ["H", 0.8333, 0.5, 0.2489], ["H", 0.0, 0.8333, 0.2489], ["H", 0.0, 0.3333, 0.2489], ["Si", 0.8254, 0.8447, 0.6271], ["O", 0.9977, 0.6915, 0.6887], ["O", 0.4618, 0.229, 0.8639], ["O", 0.2397, 0.8944, 0.7704], ["Si", 0.4267, 0.1561, 0.6788], ["O", 0.068, 0.1146, 0.8674], ["O", 0.6924, 0.7052, 0.8711], ["O", 0.8487, 0.1654, 0.9636], ["O", 0.1131, 0.9374, 0.9079], ["O", 0.7814, 0.9864, 0.7776], ["Si", 0.081, 0.779, 0.8991], ["Ga", 0.5139, 0.4536, 0.6969], ["N", 0.1832, 0.5116, 0.8677], ["N", 0.1803, 0.7167, 0.9169], ["Si", 0.5052, 0.1752, 0.9521], ["O", 0.628, 0.4463, 0.8941], ["Ga", 0.7176, 0.8595, 0.7449], ["O", 0.1762, 0.3693, 0.6143], ["Ga", 0.1006, 0.8899, 0.6881], ["O", 0.5105, 0.1879, 0.9182], ["O", 0.4694, 0.2546, 0.6507], ["O", 0.5552, 0.1194, 0.6837], ["O", 0.5137, 0.2176, 0.8096], ["Ga", 0.8086, 0.5338, 0.6793], ["O", 0.5352, 0.4563, 0.8283], ["Ga", 0.0157, 0.3051, 0.9428], ["O", 0.8303, 0.1903, 0.6149], ["O", 0.5256, 0.7442, 0.747], ["O", 0.9033, 0.6693, 0.8964], ["O", 0.5041, 0.0306, 0.9646], ["Si", 0.3482, 0.6455, 0.6834], ["O", 0.4241, 0.5541, 0.6925], ["Ga", 0.5488, 0.9556, 0.6984], ["O", 0.0268, 0.0166, 0.6938], ["Si", 0.3365, 0.9869, 0.7426], ["Si", 0.1912, 0.5213, 0.6265], ["O", 0.1686, 0.3449, 0.9647], ["O", 0.7168, 0.2536, 0.7597], ["O", 0.4098, 0.1409, 0.7613], ["Ga", 0.5919, 0.3072, 0.7723], ["O", 0.2743, 0.6662, 0.7764], ["O", 0.6702, 0.3615, 0.6141], ["O", 0.8841, 0.1393, 0.67], ["Ga", 0.9728, 0.1334, 0.776], ["O", 0.9851, 0.0842, 0.814], ["O", 0.3285, 0.6595, 0.6119], ["Si", 0.7322, 0.6196, 0.895], ["O", 0.0613, 0.6882, 0.8137], ["O", 0.4588, 0.5902, 0.7936], ["O", 0.9723, 0.9836, 0.6142], ["Ga", 0.7932, 0.6136, 0.7475], ["O", 0.0322, 0.5282, 0.9653], ["Ga", 0.8433, 0.2579, 0.6498], ["O", 0.9946, 0.0013, 0.9646], ["O", 0.208, 0.9735, 0.7216], ["Si", 0.6466, 0.8279, 0.8776], ["O", 0.8104, 0.6603, 0.9669], ["Si", 0.1077, 0.0868, 0.8357], ["Si", 0.1484, 0.8206, 0.8349], ["Ga", 0.0677, 0.5915, 0.7141], ["O", 0.0386, 0.5104, 0.615], ["O", 0.0741, 0.9228, 0.8337], ["O", 0.3047, 0.1457, 0.6112], ["O", 0.0228, 0.3359, 0.7757], ["Si", 0.0308, 0.4024, 0.8822], ["O", 0.7315, 0.7281, 0.8099], ["Ga", 0.1214, 0.6928, 0.7779], ["O", 0.8654, 0.4057, 0.6706], ["O", 0.5221, 0.5295, 0.9667], ["O", 0.3304, 0.2792, 0.9053], ["O", 0.3132, 0.68, 0.965], ["Ga", 0.8982, 0.3895, 0.756], ["O", 0.2204, 0.5459, 0.6598], ["Ga", 0.2835, 0.6772, 0.8876], ["O", 0.6819, 0.8379, 0.6136], ["Si", 0.8655, 0.9954, 0.6835], ["O", 0.8478, 0.8014, 0.7422], ["O", 0.8299, 0.7004, 0.6153], ["O", 0.1653, 0.832, 0.6132], ["Si", 0.1305, 0.3631, 0.7467], ["O", 0.3606, 0.172, 0.9652], ["O", 0.2557, 0.6725, 0.7078], ["Ga", 0.3631, 0.0373, 0.7972], ["O", 0.7527, 0.9457, 0.9027], ["Ga", 0.8861, 0.0957, 0.8794], ["O", 0.1485, 0.7767, 0.8676], ["O", 0.4695, 0.8073, 0.6738], ["Ga", 0.783, 0.913, 0.8146], ["N", 0.9706, 0.5925, 0.7497], ["O", 0.6486, 0.3163, 0.9656], ["O", 0.2765, 0.9998, 0.6671], ["Ga", 0.1524, 0.121, 0.9057], ["N", 0.3853, 0.2505, 0.7029], ["Si", 0.4488, 0.2848, 0.8332], ["O", 0.4837, 0.008, 0.6144], ["N", 0.6824, 0.8319, 0.964], ["Ga", 0.1998, 0.153, 0.7189], ["Ga", 0.8381, 0.9896, 0.9442], ["O", 0.9047, 0.2622, 0.8665], ["O", 0.3189, 0.9262, 0.8274], ["Si", 0.5687, 0.4016, 0.6334], ["Si", 0.1718, 0.6838, 0.9517], ["O", 0.9865, 0.3994, 0.9147], ["O", 0.6792, 0.6715, 0.922], ["N", 0.1019, 0.1919, 0.7458], ["N", 0.6486, 0.4998, 0.7742], ["O", 0.2999, 0.4772, 0.7476], ["Si", 0.4815, 0.2894, 0.8962], ["O", 0.9965, 0.1446, 0.9183], ["O", 0.4982, 0.4757, 0.6138], ["O", 0.2722, 0.2013, 0.8253], ["O", 0.7014, 0.5161, 0.7123], ["O", 0.4808, 0.7775, 0.8822], ["Si", 0.3931, 0.6285, 0.766], ["Si", 0.5971, 0.5714, 0.8012], ["O", 0.1585, 0.8144, 0.9672], ["O", 0.0306, 0.399, 0.7247], ["O", 0.7365, 0.9547, 0.7086], ["O", 0.4526, 0.9521, 0.7308], ["Si", 0.6703, 0.6711, 0.9553], ["Ga", 0.3164, 0.9964, 0.6276], ["O", 0.6474, 0.5136, 0.6601], ["O", 0.7356, 0.948, 0.8508], ["O", 0.8212, 0.8592, 0.6613]]}, "structure_after_r2scan": {"lattice_angstrom": [[9.228, 5.328, 0.0], [-9.228, 5.328, 0.0], [0.0, 0.0, 47.304]], "sites_fractional": [["Si", 0.0041, 0.5006, 0.5799], ["Si", 0.1629, 0.8304, 0.5785], ["Si", 0.9967, 0.9989, 0.5793], ["Si", 0.1666, 0.3348, 0.5791], ["Si", 0.3343, 0.6671, 0.5779], ["Si", 0.3311, 0.1637, 0.5786], ["Si", 0.498, 0.4941, 0.5791], ["Si", 0.6655, 0.8329, 0.5786], ["Si", 0.4974, 0.9996, 0.5801], ["Si", 0.6639, 0.3323, 0.5792], ["Si", 0.8335, 0.6706, 0.579], ["Si", 0.8325, 0.1708, 0.5812], ["C", 0.1662, 0.6659, 0.5654], ["C", 0.3312, 0.9975, 0.5653], ["C", 0.1641, 0.1666, 0.567], ["C", 0.3347, 0.4993, 0.5657], ["C", 0.5004, 0.8343, 0.5665], ["C", 0.4985, 0.3305, 0.5652], ["C", 0.6637, 0.664, 0.5659], ["C", 0.8319, 0.003, 0.5665], ["C", 0.6657, 0.1668, 0.567], ["C", 0.835, 0.5013, 0.568], ["C", 0.9989, 0.8341, 0.5653], ["C", 0.9989, 0.3329, 0.5662], ["Si", 0.1663, 0.6663, 0.5259], ["Si", 0.3331, 0.9995, 0.526], ["Si", 0.1657, 0.1664, 0.5264], ["Si", 0.3339, 0.4997, 0.526], ["Si", 0.5001, 0.8337, 0.5262], ["Si", 0.4997, 0.3325, 0.5259], ["Si", 0.6658, 0.6658, 0.5261], ["Si", 0.8332, 0.0013, 0.5264], ["Si", 0.6664, 0.1664, 0.5266], ["Si", 0.8341, 0.5005, 0.5267], ["Si", 0.9999, 0.8337, 0.5259], ["Si", 0.9994, 0.3329, 0.5264], ["C", 0.1667, 0.5, 0.5129], ["C", 0.3333, 0.8333, 0.5129], ["C", 0.1667, 1.0, 0.5129], ["C", 0.3333, 0.3333, 0.5129], ["C", 0.5, 0.6667, 0.5129], ["C", 0.5, 0.1667, 0.5129], ["C", 0.6667, 0.5, 0.5129], ["C", 0.8333, 0.8333, 0.5129], ["C", 0.6667, 1.0, 0.5129], ["C", 0.8333, 0.3333, 0.5129], ["C", 0.0, 0.6667, 0.5129], ["C", 0.0, 0.1667, 0.5129], ["Si", 0.1667, 0.5, 0.4729], ["Si", 0.3333, 0.8333, 0.4729], ["Si", 0.1667, 1.0, 0.4729], ["Si", 0.3333, 0.3333, 0.4729], ["Si", 0.5, 0.6667, 0.4729], ["Si", 0.5, 0.1667, 0.4729], ["Si", 0.6667, 0.5, 0.4729], ["Si", 0.8333, 0.8333, 0.4729], ["Si", 0.6667, 1.0, 0.4729], ["Si", 0.8333, 0.3333, 0.4729], ["Si", 0.0, 0.6667, 0.4729], ["Si", 0.0, 0.1667, 0.4729], ["C", 0.1667, 0.6667, 0.4595], ["C", 0.3333, 0.0, 0.4595], ["C", 0.1667, 0.1667, 0.4595], ["C", 0.3333, 0.5, 0.4595], ["C", 0.5, 0.8333, 0.4595], ["C", 0.5, 0.3333, 0.4595], ["C", 0.6667, 0.6667, 0.4595], ["C", 0.8333, 0.0, 0.4595], ["C", 0.6667, 0.1667, 0.4595], ["C", 0.8333, 0.5, 0.4595], ["C", 0.0, 0.8333, 0.4595], ["C", 0.0, 0.3333, 0.4595], ["Si", 0.1667, 0.6667, 0.4196], ["Si", 0.3333, 0.0, 0.4196], ["Si", 0.1667, 0.1667, 0.4196], ["Si", 0.3333, 0.5, 0.4196], ["Si", 0.5, 0.8333, 0.4196], ["Si", 0.5, 0.3333, 0.4196], ["Si", 0.6667, 0.6667, 0.4196], ["Si", 0.8333, 0.0, 0.4196], ["Si", 0.6667, 0.1667, 0.4196], ["Si", 0.8333, 0.5, 0.4196], ["Si", 0.0, 0.8333, 0.4196], ["Si", 0.0, 0.3333, 0.4196], ["C", 1.0, 0.5, 0.4064], ["C", 0.1667, 0.8333, 0.4064], ["C", 0.0, 0.0, 0.4064], ["C", 0.1667, 0.3333, 0.4064], ["C", 0.3333, 0.6667, 0.4064], ["C", 0.3333, 0.1667, 0.4064], ["C", 0.5, 0.5, 0.4064], ["C", 0.6667, 0.8333, 0.4064], ["C", 0.5, 1.0, 0.4064], ["C", 0.6667, 0.3333, 0.4064], ["C", 0.8333, 0.6667, 0.4064], ["C", 0.8333, 0.1667, 0.4064], ["Si", 1.0, 0.5, 0.3664], ["Si", 0.1667, 0.8333, 0.3664], ["Si", 0.0, 0.0, 0.3664], ["Si", 0.1667, 0.3333, 0.3664], ["Si", 0.3333, 0.6667, 0.3664], ["Si", 0.3333, 0.1667, 0.3664], ["Si", 0.5, 0.5, 0.3664], ["Si", 0.6667, 0.8333, 0.3664], ["Si", 0.5, 1.0, 0.3664], ["Si", 0.6667, 0.3333, 0.3664], ["Si", 0.8333, 0.6667, 0.3664], ["Si", 0.8333, 0.1667, 0.3664], ["C", 0.1667, 0.6667, 0.3531], ["C", 0.3333, 0.0, 0.3531], ["C", 0.1667, 0.1667, 0.3531], ["C", 0.3333, 0.5, 0.3531], ["C", 0.5, 0.8333, 0.3531], ["C", 0.5, 0.3333, 0.3531], ["C", 0.6667, 0.6667, 0.3531], ["C", 0.8333, 0.0, 0.3531], ["C", 0.6667, 0.1667, 0.3531], ["C", 0.8333, 0.5, 0.3531], ["C", 0.0, 0.8333, 0.3531], ["C", 0.0, 0.3333, 0.3531], ["H", 0.1667, 0.6667, 0.3305], ["H", 0.3333, 0.0, 0.3305], ["H", 0.1667, 0.1667, 0.3305], ["H", 0.3333, 0.5, 0.3305], ["H", 0.5, 0.8333, 0.3305], ["H", 0.5, 0.3333, 0.3305], ["H", 0.6667, 0.6667, 0.3305], ["H", 0.8333, 0.0, 0.3305], ["H", 0.6667, 0.1667, 0.3305], ["H", 0.8333, 0.5, 0.3305], ["H", 0.0, 0.8333, 0.3305], ["H", 0.0, 0.3333, 0.3305], ["Si", 0.0033, 0.502, 0.0014], ["Si", 0.1648, 0.8303, 0.0008], ["Si", 0.0034, 0.0002, 0.9996], ["Si", 0.167, 0.3336, 0.9986], ["Si", 0.3319, 0.6673, 0.9993], ["Si", 0.3357, 0.167, 0.9999], ["Si", 0.5025, 0.5033, 0.0008], ["Si", 0.6712, 0.8349, 0.9996], ["Si", 0.4998, 0.0009, 0.9998], ["Si", 0.6653, 0.3315, 0.9999], ["Si", 0.8325, 0.6664, 0.0009], ["Si", 0.8341, 0.1648, 0.0006], ["C", 0.1676, 0.6663, 0.0145], ["C", 0.3322, 0.9985, 0.0132], ["C", 0.1699, 0.1686, 0.0123], ["C", 0.3331, 0.5007, 0.0122], ["C", 0.5011, 0.8338, 0.0117], ["C", 0.501, 0.3349, 0.0133], ["C", 0.6677, 0.6682, 0.0147], ["C", 0.8356, 0.0008, 0.0135], ["C", 0.6678, 0.1662, 0.0133], ["C", 0.8339, 0.4986, 0.0124], ["C", 0.0003, 0.8327, 0.0133], ["C", 0.0001, 0.3335, 0.0131], ["Si", 0.167, 0.6665, 0.0538], ["Si", 0.3328, 0.9995, 0.0531], ["Si", 0.1675, 0.1672, 0.0527], ["Si", 0.333, 0.5, 0.0527], ["Si", 0.5001, 0.8333, 0.0526], ["Si", 0.5001, 0.3337, 0.0532], ["Si", 0.6669, 0.6673, 0.0537], ["Si", 0.8334, 0.9998, 0.0532], ["Si", 0.6669, 0.1664, 0.0532], ["Si", 0.833, 0.4993, 0.0531], ["Si", 0.9999, 0.8334, 0.0532], ["Si", 1.0, 0.3331, 0.0532], ["C", 0.1667, 0.5, 0.0664], ["C", 0.3333, 0.8333, 0.0664], ["C", 0.1667, 1.0, 0.0664], ["C", 0.3333, 0.3333, 0.0664], ["C", 0.5, 0.6667, 0.0664], ["C", 0.5, 0.1667, 0.0664], ["C", 0.6667, 0.5, 0.0664], ["C", 0.8333, 0.8333, 0.0664], ["C", 0.6667, 1.0, 0.0664], ["C", 0.8333, 0.3333, 0.0664], ["C", 0.0, 0.6667, 0.0664], ["C", 0.0, 0.1667, 0.0664], ["Si", 0.1667, 0.5, 0.1065], ["Si", 0.3333, 0.8333, 0.1065], ["Si", 0.1667, 1.0, 0.1065], ["Si", 0.3333, 0.3333, 0.1065], ["Si", 0.5, 0.6667, 0.1065], ["Si", 0.5, 0.1667, 0.1065], ["Si", 0.6667, 0.5, 0.1065], ["Si", 0.8333, 0.8333, 0.1065], ["Si", 0.6667, 1.0, 0.1065], ["Si", 0.8333, 0.3333, 0.1065], ["Si", 0.0, 0.6667, 0.1065], ["Si", 0.0, 0.1667, 0.1065], ["C", 0.1667, 0.6667, 0.1198], ["C", 0.3333, 0.0, 0.1198], ["C", 0.1667, 0.1667, 0.1198], ["C", 0.3333, 0.5, 0.1198], ["C", 0.5, 0.8333, 0.1198], ["C", 0.5, 0.3333, 0.1198], ["C", 0.6667, 0.6667, 0.1198], ["C", 0.8333, 0.0, 0.1198], ["C", 0.6667, 0.1667, 0.1198], ["C", 0.8333, 0.5, 0.1198], ["C", 0.0, 0.8333, 0.1198], ["C", 0.0, 0.3333, 0.1198], ["Si", 0.1667, 0.6667, 0.1597], ["Si", 0.3333, 0.0, 0.1597], ["Si", 0.1667, 0.1667, 0.1597], ["Si", 0.3333, 0.5, 0.1597], ["Si", 0.5, 0.8333, 0.1597], ["Si", 0.5, 0.3333, 0.1597], ["Si", 0.6667, 0.6667, 0.1597], ["Si", 0.8333, 0.0, 0.1597], ["Si", 0.6667, 0.1667, 0.1597], ["Si", 0.8333, 0.5, 0.1597], ["Si", 0.0, 0.8333, 0.1597], ["Si", 0.0, 0.3333, 0.1597], ["C", 1.0, 0.5, 0.1729], ["C", 0.1667, 0.8333, 0.1729], ["C", 0.0, 0.0, 0.1729], ["C", 0.1667, 0.3333, 0.1729], ["C", 0.3333, 0.6667, 0.1729], ["C", 0.3333, 0.1667, 0.1729], ["C", 0.5, 0.5, 0.1729], ["C", 0.6667, 0.8333, 0.1729], ["C", 0.5, 1.0, 0.1729], ["C", 0.6667, 0.3333, 0.1729], ["C", 0.8333, 0.6667, 0.1729], ["C", 0.8333, 0.1667, 0.1729], ["Si", 1.0, 0.5, 0.2129], ["Si", 0.1667, 0.8333, 0.2129], ["Si", 0.0, 0.0, 0.2129], ["Si", 0.1667, 0.3333, 0.2129], ["Si", 0.3333, 0.6667, 0.2129], ["Si", 0.3333, 0.1667, 0.2129], ["Si", 0.5, 0.5, 0.2129], ["Si", 0.6667, 0.8333, 0.2129], ["Si", 0.5, 1.0, 0.2129], ["Si", 0.6667, 0.3333, 0.2129], ["Si", 0.8333, 0.6667, 0.2129], ["Si", 0.8333, 0.1667, 0.2129], ["C", 0.1667, 0.6667, 0.2262], ["C", 0.3333, 0.0, 0.2262], ["C", 0.1667, 0.1667, 0.2262], ["C", 0.3333, 0.5, 0.2262], ["C", 0.5, 0.8333, 0.2262], ["C", 0.5, 0.3333, 0.2262], ["C", 0.6667, 0.6667, 0.2262], ["C", 0.8333, 0.0, 0.2262], ["C", 0.6667, 0.1667, 0.2262], ["C", 0.8333, 0.5, 0.2262], ["C", 0.0, 0.8333, 0.2262], ["C", 0.0, 0.3333, 0.2262], ["H", 0.1667, 0.6667, 0.2489], ["H", 0.3333, 0.0, 0.2489], ["H", 0.1667, 0.1667, 0.2489], ["H", 0.3333, 0.5, 0.2489], ["H", 0.5, 0.8333, 0.2489], ["H", 0.5, 0.3333, 0.2489], ["H", 0.6667, 0.6667, 0.2489], ["H", 0.8333, 0.0, 0.2489], ["H", 0.6667, 0.1667, 0.2489], ["H", 0.8333, 0.5, 0.2489], ["H", 0.0, 0.8333, 0.2489], ["H", 0.0, 0.3333, 0.2489], ["Si", 0.8247, 0.8352, 0.6259], ["O", 0.9901, 0.6626, 0.686], ["O", 0.4439, 0.1797, 0.8632], ["O", 0.2212, 0.8274, 0.7681], ["Si", 0.4231, 0.1358, 0.6796], ["O", 0.0331, 0.0535, 0.8642], ["O", 0.6569, 0.657, 0.8679], ["O", 0.8461, 0.1616, 0.9649], ["O", 0.0873, 0.8831, 0.9027], ["O", 0.7521, 0.921, 0.7741], ["Si", 0.048, 0.721, 0.8959], ["Ga", 0.482, 0.4042, 0.7004], ["N", 0.1564, 0.4418, 0.8707], ["N", 0.1541, 0.6723, 0.9157], ["Si", 0.5013, 0.1651, 0.9523], ["O", 0.5881, 0.4102, 0.893], ["Ga", 0.6933, 0.8006, 0.7411], ["O", 0.172, 0.3597, 0.6138], ["Ga", 0.0972, 0.8566, 0.6851], ["O", 0.499, 0.1634, 0.9184], ["O", 0.481, 0.2729, 0.6577], ["O", 0.5479, 0.0915, 0.6828], ["O", 0.4904, 0.1492, 0.8089], ["Ga", 0.8015, 0.5161, 0.6776], ["O", 0.5001, 0.3867, 0.8242], ["Ga", 0.9998, 0.33, 0.9474], ["O", 0.8325, 0.1866, 0.6159], ["O", 0.5003, 0.6794, 0.7424], ["O", 0.87, 0.6173, 0.8927], ["O", 0.501, 0.0223, 0.9651], ["Si", 0.3292, 0.6049, 0.6838], ["O", 0.406, 0.5093, 0.6891], ["Ga", 0.5406, 0.9249, 0.6966], ["O", 0.0201, 0.9803, 0.6933], ["Si", 0.3182, 0.9271, 0.7412], ["Si", 0.1847, 0.5096, 0.6258], ["O", 0.1561, 0.3371, 0.9642], ["O", 0.6943, 0.1881, 0.758], ["O", 0.3835, 0.077, 0.7609], ["Ga", 0.5683, 0.239, 0.7711], ["O", 0.2446, 0.5927, 0.7728], ["O", 0.6564, 0.3395, 0.614], ["O", 0.8884, 0.1197, 0.6716], ["Ga", 0.9426, 0.07, 0.7748], ["O", 0.9562, 0.0076, 0.8108], ["O", 0.3224, 0.651, 0.6124], ["Si", 0.7017, 0.5819, 0.8928], ["O", 0.0337, 0.6223, 0.8093], ["O", 0.4421, 0.5367, 0.7901], ["O", 0.9713, 0.9786, 0.6141], ["Ga", 0.7701, 0.5508, 0.7451], ["O", 0.0257, 0.5125, 0.9653], ["Ga", 0.8609, 0.2466, 0.6515], ["O", 0.0053, 0.002, 0.9657], ["O", 0.1942, 0.9191, 0.7199], ["Si", 0.6047, 0.7793, 0.8698], ["O", 0.811, 0.6556, 0.9665], ["Si", 0.0749, 0.014, 0.8338], ["Si", 0.1143, 0.7476, 0.8323], ["Ga", 0.031, 0.5117, 0.7067], ["O", 0.0334, 0.5023, 0.615], ["O", 0.0391, 0.8489, 0.8335], ["O", 0.3285, 0.1538, 0.6127], ["O", 0.9984, 0.2752, 0.7745], ["Si", 0.9953, 0.3425, 0.8825], ["O", 0.7129, 0.6565, 0.8062], ["Ga", 0.0949, 0.6254, 0.7732], ["O", 0.8797, 0.3903, 0.6762], ["O", 0.5231, 0.5285, 0.9665], ["O", 0.2957, 0.2198, 0.9026], ["O", 0.3084, 0.6707, 0.9646], ["Ga", 0.875, 0.3251, 0.753], ["O", 0.2022, 0.517, 0.6594], ["Ga", 0.2503, 0.6214, 0.8855], ["O", 0.6815, 0.8318, 0.6132], ["Si", 0.8631, 0.969, 0.6833], ["O", 0.8206, 0.7382, 0.7401], ["O", 0.8342, 0.6973, 0.6134], ["O", 0.1602, 0.8296, 0.6129], ["Si", 0.1086, 0.2998, 0.7462], ["O", 0.3595, 0.1668, 0.9654], ["O", 0.226, 0.6117, 0.7085], ["Ga", 0.335, 0.9712, 0.7964], ["O", 0.7, 0.8965, 0.8943], ["Ga", 0.8558, 0.0427, 0.8784], ["O", 0.1103, 0.6971, 0.865], ["O", 0.4474, 0.7681, 0.6747], ["Ga", 0.7487, 0.8376, 0.8099], ["N", 0.9427, 0.5247, 0.7449], ["O", 0.6456, 0.3081, 0.9652], ["O", 0.2759, 0.9863, 0.6656], ["Ga", 0.1174, 0.064, 0.9026], ["N", 0.3685, 0.2043, 0.7065], ["Si", 0.4221, 0.2177, 0.8315], ["O", 0.4838, 0.9958, 0.6144], ["N", 0.6887, 0.8282, 0.9631], ["Ga", 0.1826, 0.0962, 0.7205], ["Ga", 0.8495, 0.9917, 0.947], ["O", 0.8741, 0.2081, 0.8649], ["O", 0.2851, 0.8558, 0.8259], ["Si", 0.5707, 0.3984, 0.6334], ["Si", 0.1682, 0.6734, 0.9509], ["O", 0.9347, 0.3434, 0.9137], ["O", 0.674, 0.6502, 0.9206], ["N", 0.0813, 0.1295, 0.7469], ["N", 0.6204, 0.4306, 0.7709], ["O", 0.2808, 0.4094, 0.7451], ["Si", 0.4541, 0.2462, 0.8949], ["O", 0.9602, 0.0835, 0.9148], ["O", 0.4954, 0.4681, 0.6138], ["O", 0.2439, 0.122, 0.8239], ["O", 0.6766, 0.4672, 0.7092], ["O", 0.4372, 0.7228, 0.8746], ["Si", 0.3705, 0.5655, 0.7624], ["Si", 0.5716, 0.5042, 0.7978], ["O", 0.1539, 0.8025, 0.9663], ["O", 0.0103, 0.3306, 0.7233], ["O", 0.7272, 0.919, 0.7071], ["O", 0.4434, 0.9054, 0.7295], ["Si", 0.6718, 0.6652, 0.9538], ["Ga", 0.3178, 0.9878, 0.6264], ["O", 0.6801, 0.5279, 0.6539], ["O", 0.6799, 0.8795, 0.841], ["O", 0.8172, 0.8406, 0.66]]}, "definitions": "The barrier for holes is the channel's valence edge less the insulator's, and that for electrons is the insulator's conduction edge less the channel's. By our own rule, the glass's valence edge passes over one filled level for every 20 anions, which in oxides usually puts it 0.2 to 0.7 eV under the highest, and with nitrogen can put it further. Its conduction edge passes over up to as many empty levels that are spread over fewer than ten atoms.", "run_times": ["r²SCAN and HSE06 on the channel's crystal (8 atoms): 8 s on 16 vCPUs (Intel Xeon).", "melt, quench and vibrations of the glass with PET-MAD, 6 runs (123 atoms): 1,172 to 3,433 s each on 4 vCPUs (AMD EPYC, Intel Xeon).", "r²SCAN relaxation of the glass in the DFT code, 6 runs (123 atoms): 211 to 495 s each on 16 vCPUs (AMD EPYC, Intel Xeon).", "levels of the glass in the DFT code, once with HSE06 and twice with dielectric-dependent PBE0, 6 runs (123 atoms): 395 to 811 s each on 16 vCPUs (AMD EPYC, Intel Xeon).", "melt and quench of the insulator on the channel with PET-MAD, 10 runs (292 atoms): 1,325 to 2,921 s each on 16 vCPUs (AMD EPYC).", "r²SCAN relaxation of the stack in the DFT code, 10 runs (388 atoms): 218 to 631 s each on 16 vCPUs (Intel Xeon)."]}